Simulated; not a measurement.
{"material": "Al0.75Sc0.25N with P on 4.17% of the anion sites, stress-free", "series": ["Wurtzites with 2 P on anion sites, in a cell of 48 formula units, stress-free: the host changes", "Al0.75Sc0.25N with n P on anion sites, in a cell of 48 formula units, stress-free: the number n changes"], "method": "Plane-wave PAW DFT in our DFT code, with static nuclei, in a neutral periodic cell of 48 formula units, Al36Sc12P2N46. Structures were searched with the learned potential PET-MAD, which also proposed the steps, and relaxed on r²SCAN+rVV10's forces at the k-point (¼, ¼, ¼). Values in r²SCAN, PBEsol and LDA are each relaxed again in that functional, on its own lattice, and HSE06's are single points on the r²SCAN+rVV10 structures. Energies, gaps and charges are taken on four k-points that include Γ, after a search for lower electronic states, which also tries spin in the main method, and in the others if the gap is narrow. A gap is between the last filled and the first empty level there, a defect's included. The smooth cutoff is centred at 570 eV, or 510 eV in HSE06. The cell's size and c/a are free, and it keeps its hexagonal or cubic shape. The cations are in one fixed quasi-random arrangement. Coordinations are Hoppe's effective ones, with their weighted bond lengths. PET-MAD tried each compensating vacancy or guest anion on each site in turn, separately in each stress-free phase. The layered structure is the wurtzite's own cell, relaxed with each column's mean buckling held at zero, so it needn't be a minimum. Rock salt and zinc blende have a quasi-random arrangement of their own. Two cells' levels are lined up by the mean electrostatic potential at their N atoms. There is no vibrational, surface or interface energy.", "known_errors": ["The checks against measurements give mean differences, for r²SCAN+rVV10 unless another method is named. Our marks were set beforehand. A value's is in brackets, and changes between compositions or stresses have to be within 50% of their size, with 80% going the right way.", "The lattice constant a, against AlScN and GaScN films: 0.8% off on 13 values (mark 1%); the changes are 31% off; 9 of 9 go the right way. This met our marks.", "The ratio c/a, against AlScN, AlBN, GaScN and ZnMgO films: 0.9% off on 20 values (mark 1.5%); the changes are 33% off; 12 of 12 go the right way. This met our marks.", "The HSE06 gap, against AlScN, AlBN, AlYN and ZnMgO films: 12% off on 13 values (mark 10%); the changes are 39% off; 7 of 8 go the right way. This missed our marks.", "The dopant's share past which rock salt is lower than wurtzite, against where it first appears in films: 33% off on 4 values (mark 25%). This missed our marks. It's 49% against 35 to 40% in AlScN, 37% against 58% in ZnMgO, and 19% against 30% in AlCrN.", "Other dopants weren't checked, nor the effects of vacancies or strain.", "VASP's r²SCAN+rVV10 differs by 1% on 7 energies (of 339 meV per formula unit on average).", "In undoped crystals, on 33 energies (of 350 meV per formula unit on average), the differences from the RPA are 3% for r²SCAN+rVV10, 5% for r²SCAN, 9% for PBEsol, 6% for LDA and 4% for HSE06.", "A doped cell's stress-free phases are searched twice, the second time harder. So a lower form may remain.", "Another quasi-random arrangement of the dopants changed 36 energies between phases by 5% on average, and 27 meV per formula unit at most."], "energy_over_the_wurtzite_phase_meV_per_formula_unit": {"layered hexagonal (held flat)": {"r²SCAN+rVV10": 187.7, "r²SCAN": 196.9, "PBEsol": 147.0, "LDA": 142.2, "HSE06": 186.8, "methods_agree_on_the_sign": "yes"}, "rock salt": {"r²SCAN+rVV10": 244.8, "r²SCAN": 287.8, "PBEsol": 153.9, "LDA": 137.4, "HSE06": 248.3, "methods_agree_on_the_sign": "yes"}, "zinc blende": {"r²SCAN+rVV10": 102.6, "r²SCAN": 101.3, "PBEsol": 96.5, "LDA": 100.9, "HSE06": 104.9, "methods_agree_on_the_sign": "yes"}}, "lowest_of_these": {"r²SCAN+rVV10": "wurtzite", "r²SCAN": "wurtzite", "PBEsol": "wurtzite", "LDA": "wurtzite", "HSE06": "wurtzite"}, "changes": {"from": "AlN with Sc on 25% of the cation sites, stress-free", "the layered hexagonal (held flat) phase's energy over the wurtzite phase's, in meV per formula unit": {"r²SCAN+rVV10": 76.1, "r²SCAN": 74.6, "PBEsol": 72.2, "LDA": 75.8, "HSE06": 77.1, "methods_agree_on_the_sign": "yes"}, "the rock salt phase's energy over the wurtzite phase's, in meV per formula unit": {"r²SCAN+rVV10": 87.1, "r²SCAN": 85.4, "PBEsol": 79.4, "LDA": 84.0, "HSE06": 88.0, "methods_agree_on_the_sign": "yes"}, "the zinc blende phase's energy over the wurtzite phase's, in meV per formula unit": {"r²SCAN+rVV10": 2.8, "r²SCAN": 2.4, "PBEsol": 3.1, "LDA": 4.4, "HSE06": 1.2, "methods_agree_on_the_sign": "too close to tell"}, "the wurtzite phase's gap, in eV": {"r²SCAN+rVV10": -0.83, "r²SCAN": -0.84, "PBEsol": -0.76, "LDA": -0.78, "HSE06": -0.93, "methods_agree_on_the_sign": "yes"}, "the wurtzite phase's last filled and first empty levels, in eV": {"HSE06": [0.51, -0.42]}}, "phases": {"wurtzite": {"search": "PET-MAD relaxed 171 starts, of which 171 kept this phase, and r²SCAN+rVV10 refined 17.", "r²SCAN+rVV10": {"a_A": 3.252, "c_A": 5.033, "c_over_a": 1.548, "mean_u": 0.3921, "least_and_most_buckling_of_a_column_A": [0.14, 0.65], "volume_per_cation_site_A3": 23.05, "by_element": {"Al": {"coordination": 3.9, "bond_A": 1.905, "bader_charge_e": 2.49}, "Sc": {"coordination": 3.9, "bond_A": 2.092, "bader_charge_e": 1.89}, "N": {"coordination": 3.8, "bond_A": 1.933, "bader_charge_e": -2.34}, "P": {"coordination": 4.2, "bond_A": 2.341, "bader_charge_e": -2.18}}}, "r²SCAN": {"a_A": 3.256, "c_A": 5.044}, "PBEsol": {"a_A": 3.257, "c_A": 5.027}, "LDA": {"a_A": 3.232, "c_A": 4.98}, "gap_eV": {"r²SCAN+rVV10": 3.1, "r²SCAN": 3.13, "PBEsol": 2.67, "LDA": 2.62, "HSE06": 3.88}, "lowest_sites_found": [{"what": "P", "bonded_sites": ["Al", "Al", "Al", "Sc"]}, {"what": "P", "bonded_sites": ["Al", "Al", "Al", "Sc"]}]}, "layered hexagonal (held flat)": {"r²SCAN+rVV10": {"a_A": 3.418, "c_A": 4.336, "c_over_a": 1.269, "mean_u": 0.5, "least_and_most_buckling_of_a_column_A": [0.0, 0.0], "volume_per_cation_site_A3": 21.94, "by_element": {"Al": {"coordination": 4.3, "bond_A": 1.964, "bader_charge_e": 2.51}, "Sc": {"coordination": 4.7, "bond_A": 2.121, "bader_charge_e": 1.87}, "N": {"coordination": 4.4, "bond_A": 1.992, "bader_charge_e": -2.35}, "P": {"coordination": 4.9, "bond_A": 2.28, "bader_charge_e": -2.15}}}, "r²SCAN": {"a_A": 3.422, "c_A": 4.345}, "PBEsol": {"a_A": 3.426, "c_A": 4.323}, "LDA": {"a_A": 3.4, "c_A": 4.28}, "gap_eV": {"r²SCAN+rVV10": 1.72, "r²SCAN": 1.75, "PBEsol": 1.35, "LDA": 1.27, "HSE06": 2.51}, "last_filled_and_first_empty_levels'_shifts_from_the_wurtzite_phase_eV": {"HSE06": [1.16, -0.2]}}, "rock salt": {"search": "PET-MAD relaxed 171 starts, of which 171 kept this phase, and r²SCAN+rVV10 refined 18.", "r²SCAN+rVV10": {"a_A": 4.22, "volume_per_cation_site_A3": 18.79, "by_element": {"Al": {"coordination": 5.6, "bond_A": 2.06, "bader_charge_e": 2.52}, "Sc": {"coordination": 5.9, "bond_A": 2.173, "bader_charge_e": 1.9}, "N": {"coordination": 5.7, "bond_A": 2.08, "bader_charge_e": -2.36}, "P": {"coordination": 5.9, "bond_A": 2.314, "bader_charge_e": -2.38}}}, "r²SCAN": {"a_A": 4.226}, "PBEsol": {"a_A": 4.22}, "LDA": {"a_A": 4.185}, "gap_eV": {"r²SCAN+rVV10": 1.42, "r²SCAN": 1.45, "PBEsol": 0.95, "LDA": 0.84, "HSE06": 2.08}, "last_filled_and_first_empty_levels'_shifts_from_the_wurtzite_phase_eV": {"HSE06": [1.51, -0.28]}, "lowest_sites_found": [{"what": "P", "bonded_sites": ["Al", "Al", "Al", "Al", "Al", "Al"]}, {"what": "P", "bonded_sites": ["Al", "Al", "Al", "Al", "Al", "Sc"]}]}, "zinc blende": {"search": "PET-MAD relaxed 171 starts, of which 171 kept this phase, and r²SCAN+rVV10 refined 18.", "r²SCAN+rVV10": {"a_A": 4.533, "volume_per_cation_site_A3": 23.28, "by_element": {"Al": {"coordination": 3.8, "bond_A": 1.912, "bader_charge_e": 2.47}, "Sc": {"coordination": 4.0, "bond_A": 2.08, "bader_charge_e": 1.88}, "N": {"coordination": 3.8, "bond_A": 1.937, "bader_charge_e": -2.33}, "P": {"coordination": 4.0, "bond_A": 2.263, "bader_charge_e": -2.34}}}, "r²SCAN": {"a_A": 4.539}, "PBEsol": {"a_A": 4.536}, "LDA": {"a_A": 4.499}, "gap_eV": {"r²SCAN+rVV10": 2.64, "r²SCAN": 2.67, "PBEsol": 2.18, "LDA": 2.15, "HSE06": 3.24}, "last_filled_and_first_empty_levels'_shifts_from_the_wurtzite_phase_eV": {"HSE06": [0.16, -0.47]}, "lowest_sites_found": [{"what": "P", "bonded_sites": ["Al", "Al", "Al", "Al"]}, {"what": "P", "bonded_sites": ["Al", "Al", "Al", "Al"]}]}}, "r²SCAN+rVV10_structure_of_the_wurtzite_phase": {"cell_A": [[9.756, 0.0, 0.0], [0.0, 11.266, 0.0], [0.0, 0.0, 10.066]], "fractional_positions": {"Al": "0.9971 0.0020 0.0008; 0.1602 0.2543 0.0004; 0.9969 0.1606 0.2516; 0.1395 0.4104 0.2577; 0.9903 0.0014 0.5056; 0.1477 0.2533 0.5049; 0.9928 0.1680 0.7550; 0.1540 0.4163 0.7492; 0.9977 0.4987 0.9982; 0.9974 0.6654 0.2546; 0.1306 0.9103 0.2621; 0.9911 0.4985 0.5084; 0.1486 0.7518 0.5116; 0.9887 0.6638 0.7517; 0.1518 0.9173 0.7446; 0.3287 0.1970 0.2714; 0.5295 0.4032 0.2726; 0.5139 0.2461 0.5041; 0.3334 0.5019 0.9733; 0.5052 0.7468 0.9938; 0.5347 0.9120 0.2638; 0.5179 0.7496 0.5117; 0.5113 0.9110 0.7435; 0.8354 0.2467 0.0012; 0.6727 0.1586 0.2595; 0.6783 0.9974 0.5081; 0.8341 0.2481 0.5070; 0.6760 0.1639 0.7510; 0.8381 0.4149 0.7552; 0.6687 0.4983 0.9954; 0.8379 0.7481 0.0026; 0.8373 0.9155 0.2555; 0.6815 0.5018 0.5110; 0.8338 0.7491 0.5044; 0.6794 0.6690 0.7577; 0.8389 0.9138 0.7519", "Sc": "0.1590 0.7482 0.9908; 0.3308 0.0004 0.9576; 0.4997 0.2563 0.0024; 0.3325 0.9929 0.4825; 0.3265 0.1719 0.7257; 0.5074 0.4178 0.7315; 0.3332 0.7154 0.2678; 0.3269 0.4961 0.4801; 0.3324 0.6716 0.7274; 0.6724 0.9952 0.9956; 0.8375 0.4078 0.2466; 0.6707 0.6616 0.2411", "N": "0.9911 0.0014 0.1924; 0.1561 0.2522 0.1957; 0.9944 0.1625 0.4425; 0.1382 0.4095 0.4431; 0.9938 0.0059 0.6930; 0.1402 0.2574 0.6902; 0.9981 0.1672 0.9454; 0.1615 0.4185 0.9399; 0.0028 0.5080 0.1870; 0.1442 0.7572 0.1984; 0.9949 0.6614 0.4469; 0.1409 0.9097 0.4497; 0.9955 0.5015 0.6965; 0.1417 0.7552 0.6990; 0.9838 0.6555 0.9382; 0.1476 0.9224 0.9309; 0.5079 0.2459 0.2176; 0.3286 0.1882 0.4637; 0.5253 0.4107 0.4624; 0.3322 0.9834 0.7018; 0.5186 0.2388 0.6900; 0.3201 0.1822 0.9339; 0.5032 0.4292 0.9364; 0.5136 0.7661 0.1819; 0.3325 0.6897 0.4770; 0.5253 0.9077 0.4511; 0.3160 0.4902 0.6887; 0.5247 0.7506 0.6950; 0.3435 0.6657 0.9385; 0.5063 0.9026 0.9285; 0.6800 0.9994 0.2049; 0.8332 0.2319 0.1904; 0.6741 0.1603 0.4494; 0.8336 0.4123 0.4549; 0.6755 0.9988 0.6988; 0.8335 0.2506 0.6963; 0.6766 0.1712 0.9381; 0.8352 0.4117 0.9481; 0.6647 0.4859 0.1836; 0.8456 0.7563 0.1928; 0.6725 0.6623 0.4503; 0.8355 0.9130 0.4468; 0.6890 0.5099 0.6982; 0.8350 0.7526 0.6937; 0.6735 0.6649 0.9510; 0.8479 0.9073 0.9398", "P": "0.3327 0.0013 0.2099; 0.3388 0.5026 0.2090"}}, "run_times": ["one phase's search with PET-MAD, and its r²SCAN+rVV10 relaxations in our DFT code, 6 runs (96 atoms): 573 to 1,982 s each on 8 vCPUs (AMD EPYC 9755, Intel Xeon).", "one route's r²SCAN+rVV10 relaxations and elastic bands in our DFT code, with starts and steps from PET-MAD (96 atoms): 623 s on 8 vCPUs (AMD EPYC 9755).", "r²SCAN+rVV10 single points in our DFT code, with a search for lower electronic states and Bader charges (96 atoms): 653 s on 8 vCPUs (AMD EPYC 9755).", "the phases, bands and saddle relaxed again in r²SCAN, in our DFT code, with steps from PET-MAD (96 atoms): 545 s on 8 vCPUs (AMD EPYC 9755).", "r²SCAN single points in our DFT code, with a search for lower electronic states (96 atoms): 282 s on 8 vCPUs (AMD EPYC 9755).", "the phases, bands and saddle relaxed again in PBEsol, in our DFT code, with steps from PET-MAD (96 atoms): 344 s on 8 vCPUs (AMD EPYC 9755).", "PBEsol single points in our DFT code, with a search for lower electronic states (96 atoms): 63 s on 8 vCPUs (AMD EPYC 9755).", "the phases, bands and saddle relaxed again in LDA, in our DFT code, with steps from PET-MAD (96 atoms): 323 s on 8 vCPUs (AMD EPYC 9755).", "LDA single points in our DFT code, with a search for lower electronic states (96 atoms): 63 s on 8 vCPUs (AMD EPYC 9755).", "HSE06 single points in our DFT code, with a search for lower electronic states (96 atoms): 49 s on one H100."]}